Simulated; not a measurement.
{"formula": "BaGe2P2", "space_group": "P4_2mc", "property": "point defect", "of": {"defect": "S on P's site"}, "method": {"name": "r²SCAN supercell at one k-point, searched from several starting structures in PBEsol, corrected for its size, and set against HSE06's band edges", "program": "VASP 6.6.1, with our DFT code for the band edges and the permittivity, and pydefect 0.10.1 for the correction", "known_error": "Twenty donors' levels were 0.15 eV from measured ones on average, but the seven deeper than 0.1 eV were 0.4 off and the worst 1.4; formation energies were 0.5 eV off for Schottky and Frenkel pairs, nearly all in halides, and a like calculation of neutral oxygen vacancies was 0.8 eV off."}, "notes": ["Charges from +3 to −1 were calculated, in a supercell of 60 atoms whose images lie 10.8 Å apart. There, at one mean-value k-point, away from Γ, VASP relaxed twelve defect structures with PBEsol, and then, with r²SCAN, the best at each charge that the defect held. A relaxation stops, often at its first step in the second functional, once it is predicted to gain under 4 meV more in the first or 8 meV in the second, and that gain is counted. One that runs out of steps may have up to 50 meV left. The size correction (after Kumagai and Oba) uses a static permittivity of 16.9 to 19.1 by axis.", "Only the nearest neighbours are listed, so longer bonds may be left out."], "caution": "Some of these results are doubtful; see the notes after them.", "values": {"host_band_gap_eV": 1.25, "stable_charges": [1, 0], "transition_levels": [{"charges": "+1/0", "above_valence_band_eV": 1.24, "below_conduction_band_eV": 0.01, "kind": "shallow donor"}], "formation_energy_with_fermi_level_at_valence_band_top_eV": {"+1": 0.63, "0": 1.87}, "formation_energy_with_fermi_level_in_mid_gap_eV": 1.26, "growth_for_these_energies": {"favours_the_defect": "most", "chemical_potentials_from_elements_at_0_K_eV": {"S": -2.11, "P": -0.2}, "in_equilibrium_with": ["elemental Ge", "solid BaP₃ from the Materials Project", "solid BaS from the Materials Project"]}}, "structure": {"cell": {"a": 7.66, "c": 8.54}, "sites": [["Ba", "2a", 0, 0, 0], ["Ba", "2c", 0, 0.5, 0.0287], ["Ge", "4e", 0.1666, 0.5, 0.6174], ["Ge", "4e", 0.3321, 0.5, 0.369], ["P", "8f", 0.2349, 0.2503, 0.7588]], "relaxed_in": "r²SCAN", "starting_structure": "a measured one from the Crystallography Open Database"}, "ground_state": {"method": "r²SCAN", "program": "our DFT code", "energy_above_hull_meV_per_atom": 0, "magnetic_order": "none"}, "notes_on_the_results": {"notes": ["Aligned by the mean electrostatic potential, HSE06's valence-band top lies 0.25 eV below r²SCAN's, and its conduction-band bottom 0.20 eV above r²SCAN's, whose gap is 0.80 eV with the supercell's settings. Unless it is said below, a deep level stays put while those edges move, so its depth changes by that edge's shift.", "The level (+1/0) is shallow: no deeper state of its electron was found by a search that began in PBEsol, and a hydrogen-like model with a calculated band mass of 0.33 free-electron masses binds it by roughly 0.013 eV.", "At a charge of +1, it has 2 Ge at 2.35 Å, where P had 2 Ge at 2.32 Å.", "At a charge of −1 the extra electrons spread widely from each of the search's usual starting structures that settled in PBEsol, whose conduction band lies too low. So three distorted starting structures were relaxed again at a k-point where that band lies 0.40 eV higher. The lowest structure that kept those electrons localised gave no such state back at the usual k-point, with its atoms held. A DX centre isn't ruled out.", "The remaining notes are on the crystal's structure and ground state.", "At its size, the gap in r²SCAN is typically 20 to 40% too narrow, by our tests, and can be under half the real one."]}, "run_times": {"this_property": ["Our DFT code, r²SCAN single point (20 atoms, 3×3×3 k-mesh): 14 s on 4 vCPUs (AMD EPYC).", "Our DFT code, HSE06 single point with band energies (20 atoms, 32 k-points, bands at 2 k-points): 2.1 min on 32 vCPUs (AMD EPYC).", "Our DFT code, r²SCAN single point with band energies (20 atoms, 54 k-points, bands at 4 k-points): 35 s on 4 vCPUs (AMD EPYC).", "Our DFT code, r²SCAN DFPT Γ-point phonons, permittivity and Born charges with their ground state (20 atoms, 48 k-points, 192-point k-mesh for the density and further k-points of its own for the field's response): 12 min on 4 vCPUs (Intel Xeon 6975P-C).", "pydefect, finite-size charge corrections, 12 runs: 2 to 4 s each on 4 vCPUs (Intel Xeon), summing to 31 s.", "Its runs, timed or not, include those on the perfect crystal, and any on an element, but not those behind its hull of competing phases."]}}